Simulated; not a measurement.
{"formula": "Y4CuS3", "space_group": "Cmmm", "property": "optical response and colour of a metal", "method": {"name": "r²SCAN", "program": "dft", "known_error": "In our tests on 21 metals, its reflectance near 633 nm missed the measured one by 4 percentage points in the median, but by 19 to 28 in copper, TiN and AuAl₂, and in an earlier test by 38 in VN."}, "notes": ["The spectrum is that of independent particles, without local fields or spin–orbit coupling. The free electrons' damping isn't calculated, but taken as 0.1 eV. The transitions between bands are smeared by 0.1 eV, and their lifetimes, which would smooth peaks and dips, are left out.", "A reflectance is a flat surface's at normal incidence, and the colour is that of its mirror reflection in daylight. They and ε are means over polarisations. The film is free-standing and has that mean ε, and the sunlight is AM1.5G. The sphere is far smaller than the wavelength, and a value for a range is a mean over photon energy.", "The lowest plasmon is taken as the first energy at which ε₁ rises through zero with an ε₂ under 2, or under 5 if that zero is sharp. The strongest peak of energy loss can lie far higher. Over 8 eV ε₁ often grazes zero, so the plasmon can be many eV wide, and another zero could have counted. Its energy hasn't been tested against measurement."], "values": {"unscreened_plasma_energy_of_free_electrons_eV": 3.14, "least_unscreened_plasma_energy_over_polarisations_eV": 2.87, "polarisation_of_plasmon_and_onset": "along a", "lowest_plasmon_eV": 13.03, "interband_onset_eV": null, "reflectance_percent": {"450 nm": 30, "550 nm": 42, "633 nm": 48, "650 nm": 48}, "permittivity_at_633_nm": {"ε1": -2.2, "ε2": 10}, "interband_ε2": {"0.5 eV": 35, "0.75 eV": 29, "1 eV": 27, "1.25 eV": 18, "1.5 eV": 14, "2 eV": 9.5, "3 eV": 5.1, "5 eV": 4.6}, "plasmonic_quality_−ε1/ε2_at_633_nm": 0.22, "colour_CIELAB": {"L*": 72, "a*": -1, "b*": 16, "C*": 16}, "sunlight_absorbed_by_an_opaque_piece_percent": 50, "daylight_through_a_10_nm_film_percent": 46, "width_of_hyperbolic_range_eV": 0.0, "absorption_of_a_small_sphere_in_water_um2_per_um3": {"400 to 700 nm": 30, "700 to 1350 nm": 9.2}, "mean_interband_ε2_from_800_to_2500_nm": 24}, "structure": {"cell": {"a": 7.981, "b": 11.202, "c": 3.881}, "sites": [["Y", "4g", 0.2535, 0, 0], ["Y", "4j", 0, 0.2513, 0.5], ["Cu", "2c", 0.5, 0, 0.5], ["S", "2d", 0, 0, 0.5], ["S", "4e", 0.25, 0.25, 0]], "relaxed_in": "r²SCAN", "starting_structure": "a calculated one from the Alexandria database"}, "ground_state": {"method": "r²SCAN", "program": "dft", "energy_above_hull_meV_per_atom": 35, "magnetic_order": "none"}, "notes_on_the_results": {"notes": ["The free electrons' plasma energy is 3.14 eV (3.5 along a, 2.9 along b and 3.0 along c). The plasmon is given for light polarised along a, where the crystal conducts best. That polarisation's ε₁ first rises through zero at 2.77 eV, but with an ε₂ of 4.3 that is too damped to count as a plasmon. With such a loss a zero counts only if its width is under a fifth of its energy, and this one's width is 1.20 eV. The lowest zero that is sharp, or has little loss, is the plasmon at 13.03 eV.", "Up to 8 eV, the mean ε₂ of the transitions between bands has a local peak of 6.5 at 6.2 eV. For light polarised along a, the ε₂ of the transitions between bands is already over 1 at 0.3 eV, the lowest energy that is looked at, so no onset is given. A clear window, in which it stays under 1 just above the plasmon, is looked for only where the plasmon lies under 5 eV.", "At 633 nm, depending on the polarisation, it reflects 45% along a, 46% along b and 54% along c, a contrast of 10 points by the unrounded values.", "Between 0.5 and 5 eV, a small sphere of it in water absorbs with its most prominent peak at 2.68 eV, where its cross-section for each volume is 39 μm² per μm³ and ε is −1.4 + 5.9i for the polarisation that absorbs most. The sphere's plasmon needs ε₁ near −3.5 and a small ε₂.", "From 0.60 eV to 1.15 eV, ε₁ is negative for one polarisation and positive for another, and that is the widest of several such stretches. But to count as hyperbolic it has to be larger in size than ε₂ in both, and no such range is 0.05 eV wide. Within that stretch it comes nearest at 0.81 eV, where ε is −13 + 25i along a, 6.3 + 26i along b and −6.9 + 38i along c."]}, "run_times": {"this_property": ["r²SCAN single point with independent-particle optics (8 atoms, 336 k-points, 84-point k-mesh for the optics, 112 bands, k·p interpolation between the k-points): 57 s on 4 vCPUs (AMD EPYC)."]}}